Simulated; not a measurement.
{"formula": "Cd(CH4N2S)2(SCN)2·2H2O", "space_group": "P-1", "property": "relaxed structure and formation energy", "method": {"name": "r²SCAN+rVV10", "program": "dft", "known_error": "On molecular and organic crystals with hydrogen in our tests, none with a Hubbard U, it put 14 formation energies 0.1 eV per atom below their measured enthalpies, and made volumes 5% too small, on average. Its competing phases and elements may have used one too. Put on one zero, their energies agreed within 0.13 meV per atom in nine of ten, but about one magnetic run in fifty ended in another state."}, "notes": ["The hull is built from a list of measured and predicted phases of these elements, in the same method. Most of those were relaxed by a learned potential and then loosely by DFT, which in a few left the potential's cell as it was.", "The formation energy leaves out zero-point energy, which matters with so much hydrogen, and in our tests those of compounds rich in N–H bonds lay 0.06 to 0.19 eV per atom below their measured enthalpies.", "An organic compound can lie far above the hull and still keep, since its bonds change only over high barriers.", "A label such as C1 counts that element's sites, in the structure's order.", "The formation energy is relative to hcp Cd, graphite, O₂ molecules, N₂ molecules, H₂ molecules and orthorhombic S₈.", "Our list of phases has no other structure of this formula, so none was compared.", "The gap in r²SCAN+rVV10 is typically 20 to 30% too narrow, by our tests."], "structure": {"cell": {"a": 5.76, "b": 7.15, "c": 8.66, "alpha": 75.14, "beta": 77.95, "gamma": 89.74}, "sites": [["Cd", "1a", 0, 0, 0], ["C", "2i", 0.0767, 0.2039, 0.5646], ["C", "2i", 0.4949, 0.2272, 0.0258], ["O", "2i", 0.3088, 0.5721, 0.6831], ["N", "2i", 0.1527, 0.8458, 0.4002], ["N", "2i", 0.1701, 0.3281, 0.4224], ["N", "2i", 0.3062, 0.1471, 0.0765], ["H", "2i", 0.0651, 0.3797, 0.3423], ["H", "2i", 0.2255, 0.9452, 0.2947], ["H", "2i", 0.2567, 0.7861, 0.4793], ["H", "2i", 0.2858, 0.593, 0.7922], ["H", "2i", 0.3061, 0.4312, 0.6999], ["H", "2i", 0.3475, 0.3639, 0.39], ["S", "2i", 0.2424, 0.6621, 0.0414], ["S", "2i", 0.2591, 0.1133, 0.6981]], "relaxed_in": "r²SCAN+rVV10", "before_relaxation": {"source": "a measured one from the Crystallography Open Database", "space_group": "P-1", "cell": {"a": 5.853, "b": 7.353, "c": 8.863, "alpha": 73.41, "beta": 76.93, "gamma": 88.86}, "sites": [["Cd", "1a", 0, 0, 0], ["C", "2i", 0.076, 0.2025, 0.566], ["C", "2i", 0.4909, 0.2257, 0.0194], ["O", "2i", 0.3038, 0.5751, 0.6867], ["N", "2i", 0.1502, 0.843, 0.3988], ["N", "2i", 0.1712, 0.3197, 0.4229], ["N", "2i", 0.3054, 0.1528, 0.0619], ["H", "2i", 0.0859, 0.3648, 0.3548], ["H", "2i", 0.2155, 0.9193, 0.3061], ["H", "2i", 0.2326, 0.7965, 0.4686], ["H", "2i", 0.284, 0.598, 0.771], ["H", "2i", 0.307, 0.462, 0.704], ["H", "2i", 0.3187, 0.3512, 0.3977], ["S", "2i", 0.2435, 0.671, 0.0396], ["S", "2i", 0.251, 0.1143, 0.6988]]}}, "values": {"formation_energy_eV_per_atom": -0.363, "energy_above_hull_meV_per_atom": 88, "cohesive_energy_eV_per_atom": 4.05, "band_gap_eV": 3.94, "gap_is_direct": false, "least_direct_gap_eV": 4.04, "density_g_per_cm3": 2.06, "volume_Å3_per_atom": 11.61, "magnetic_order": "none", "dimensions_of_bonding": 1, "is_polar": false, "nearest_neighbours_Å": {"O–H": 0.98, "N–H": 1.01, "C–N": 1.17, "C–S": 1.63, "Cd–N": 2.35}, "neighbours": {"Cd": "2 N at 2.35 Å (180° apart) and 4 S (2 at 2.65 and 2 at 2.77 Å) [CdN₂S₄ octahedron, angles 86 to 94°]", "C1": "2 N at 1.32 and 1.33 Å (119° apart) and 1 S at 1.73 Å", "C2": "1 N at 1.17 Å and 1 S at 1.63 Å (N–C–S 179°)", "O": "2 H at 0.98 Å (106° apart)", "N1 and N2": "2 H at 1.01 to 1.02 Å (120° apart) and 1 C at 1.32 to 1.33 Å", "N3": "1 C at 1.17 Å and 1 Cd at 2.35 Å (C–N–Cd 143°)", "H1 and H3": "1 N at 1.01 Å, facing 1 O at 2.09 to 2.23 Å (N–H···O 144 to 150°)", "H2": "1 N at 1.01 Å, facing 1 N at 2.03 Å (N–H···N 169°)", "H4 and H5": "1 O at 0.98 Å, facing 1 S at 2.29 to 2.30 Å (O–H···S 169 to 176°)", "H6": "1 N at 1.02 Å, facing 1 O at 1.97 Å (N–H···O 177°)", "S1 and S2": "1 C at 1.63 to 1.73 Å and 1 Cd at 2.65 to 2.77 Å (C–S–Cd 95 to 109°)"}, "lowest_mixture_of_other_formulas": [{"formula": "NH4CH2O2N", "space_group": "Ibam", "share_of_atoms": 0.379, "formation_energy_eV_per_atom": -0.731, "structure_is_from": "the Materials Project"}, {"formula": "(NH4)2S5", "space_group": "P2_1/c", "share_of_atoms": 0.31, "formation_energy_eV_per_atom": -0.3, "structure_is_from": "the Materials Project"}, {"formula": "C3H6N6", "space_group": "P2_1/c", "share_of_atoms": 0.103, "formation_energy_eV_per_atom": -0.23}, {"formula": "C", "share_of_atoms": 0.083}, {"formula": "CdS", "space_group": "P6_3mc", "share_of_atoms": 0.069, "formation_energy_eV_per_atom": -0.786, "structure_is_from": "the Materials Project"}, {"formula": "N2", "space_group": "P4_2/mnm", "share_of_atoms": 0.055, "formation_energy_eV_per_atom": -0.047, "structure_is_from": "the Materials Project"}], "energy_above_that_mixture_meV_per_atom": 88}, "measured": ["Measured at an unlisted temperature: a = 5.853 Å, b = 7.353 Å, c = 8.863 Å, α = 73.41°, β = 76.93° and γ = 88.86° (Mietlarek-Kropidłowska and Chojnacki, Acta Crystallographica E, 2012; COD 2235793). The relaxed volume is 5.3% smaller. In the measured cell, the relaxed fractional coordinates put every atom but H within 0.13 Å of its measured place, and every H within 0.24 Å. A measured place of H is often rough, above all where it was found with X-rays, which hardly see H and put it too near the atom that it is bonded to.", "Measured: volume 12.27 Å³/atom (293 K, diffraction)."], "notes_on_the_results": {"notes": ["DFT reaches this structure both by itself and after a learned potential has taken the relaxation's first steps. No distortion of lower symmetry was looked for, except any that an order of spins or orbitals brings, so the crystal may be unstable against one.", "Its volume ends 5% smaller than in the measured structure from which it began. The calculation leaves out thermal and zero-point expansion.", "The strongest bonds, judged by their lengths, form chains and separate H₂O groups, and the shortest contact between those is O–H at 1.97 Å. Between atoms other than H it is O–N at 2.98 Å.", "No moments survive from a start with parallel spins.", "The band gap is indirect, from the zone-boundary point k = (0, 0.5, 0.5) to a point near k = (0.41, 0.28, 0.67). The least direct gap lies at a point near k = (0.18, 0.2, 0.49). Here k is in the reciprocal axes of the conventional cell."]}, "run_times": {"relaxation_and_ground_state": ["The learned potential PET-MAD, first guess at the structure, which DFT may not use (29 atoms): 16 s on 4 vCPUs (AMD EPYC).", "r²SCAN+rVV10 single point, 2 runs (29 atoms, spin-polarised): 6 s (36 k-points) and 9 s (30 k-points) on 16 vCPUs (AMD EPYC).", "r²SCAN+rVV10 relaxation, 4 runs (29 atoms): from 12 s (24 k-points, 10 steps) to 37 s (30 k-points, 12 steps) on 16 vCPUs (AMD EPYC), summing to 84 s.", "r²SCAN+rVV10 single point with band energies, 4 runs (29 atoms, 36 k-points): from 7 s (bands at 15 k-points) to 19 s (bands at 45 k-points) on 16 vCPUs (AMD EPYC), summing to 52 s.", "Together these used 41 vCPU-minutes."]}}